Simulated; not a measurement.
{"formula": "PdSnSe4", "space_group": "C2/m", "property": "Seebeck coefficient against doping and temperature", "of": {"carriers": "holes"}, "method": {"name": "Boltzmann equation at a constant relaxation time, on HSE06's bands with spin–orbit coupling, as our own script fitted them to its levels and r²SCAN's", "program": "The DFT code and BoltzTraP2 26.3.1", "known_error": "In our tests on five undoped semimetals at 300 K, it had the wrong sign in two, and missed the measured coefficients by 8 to 79 μV/K, while it gave another, Fe₂VAl, a false gap of about 1 eV. In later tests with the DFT code on ScAs and WSi₂, whose bands overlap by over 1 eV, it had the right signs, and missed their small coefficients by up to 7 μV/K. In our tests on 16 doped crystals with gaps under 1 eV in r²SCAN, it missed 66 measured coefficients by 20 μV/K in the median, and nine in ten by under 70."}, "notes": ["BoltzTraP2 interpolated the bands from 690 k-points that symmetry leaves distinct, and misses further points near the edges by about 4 meV.", "The undoped values hang on the gap, and the coefficient above all on the assumption that electrons and holes have the same relaxation time. At 300 K they hold only for a perfect crystal, since a real one's defects can outnumber so few carriers.", "Each mass is that of one parabolic band with as many holes and the same conductivity or Seebeck coefficient. Those are of the holes alone, and count the undoped crystal's own among them.", "The values without an axis are for grains of all orientations side by side. In so low a symmetry the axes are the conductivity's principal ones, which are found anew at each doping and temperature.", "While one sign of carrier conducts, the coefficient depends on how the relaxation time changes with energy, and not on its length. The second set of values has scattering in proportion to the density of states, which in doped crystals missed measurements by more, nearly always falling short, and sometimes had the wrong sign.", "The highest power factor is sought among the dopings of 10¹⁷ to 10²¹ per cm³ that give the coefficient the carriers' own sign, and leave the Fermi level within 0.5 eV of the gap.", "Doping only moves the Fermi level in the static crystal's bands, which is crude at 10²¹ per cm³. Phonon drag and polarons are left out, and whether the crystal can be so doped or so heated isn't calculated."], "caution": "Some of these results are doubtful; see the notes after them.", "structure": {"cell": {"a": 11.631, "b": 3.782, "c": 6.48, "beta": 100.63}, "sites": [["Pd", "2a", 0, 0, 0], ["Sn", "2d", 0, 0.5, 0.5], ["Se", "4i", 0.1317, 0, 0.3571], ["Se", "4i", 0.3784, 0, 0.1062]], "relaxed_in": "r²SCAN+rVV10", "starting_structure": "a calculated one from the Open Quantum Materials Database"}, "values": {"net_doping_per_cm3": [1e+18, 1e+19, 1e+20, 1e+21], "seebeck_coefficient_microvolt_per_K": {"300 K": [352, 172, 51, null], "600 K": [104, 232, 98, null], "900 K": [35, 108, 134, null]}, "seebeck_coefficient_with_scattering_by_density_of_states_microvolt_per_K": {"300 K": [291, 122, 24, null], "600 K": [278, 195, 52, null], "900 K": [201, 186, 78, null]}, "seebeck_coefficient_by_axis_microvolt_per_K": {"best conducting": {"300 K": [349, 168, 48, null], "600 K": [189, 235, 91, null], "900 K": [119, 160, 124, null]}, "second": {"300 K": [352, 186, 60, null], "600 K": [-98, 219, 114, null], "900 K": [-111, -2, 154, null]}, "third": {"300 K": [364, 171, 52, null], "600 K": [157, 238, 101, null], "900 K": [48, 120, 138, null]}}, "conductivity_over_relaxation_time_1e18_per_ohm_m_s": {"300 K": [0.099, 0.95, 8.2, null], "600 K": [0.34, 0.94, 7.8, null], "900 K": [1.6, 1.9, 7.4, null]}, "conductivity_over_relaxation_time_by_axis_1e18_per_ohm_m_s": {"best conducting": {"300 K": [0.19, 1.8, 15, null], "600 K": [0.57, 1.7, 14, null], "900 K": [2.5, 3.1, 13, null]}, "second": {"300 K": [0.053, 0.51, 5.6, null], "600 K": [0.28, 0.58, 5.5, null], "900 K": [1.5, 1.5, 5.5, null]}, "third": {"300 K": [0.051, 0.51, 4.4, null], "600 K": [0.17, 0.5, 4.2, null], "900 K": [0.83, 0.98, 4.0, null]}}, "undoped_seebeck_coefficient_microvolt_per_K": {"300 K": 82, "600 K": 31, "900 K": 25}, "undoped_seebeck_coefficient_with_scattering_by_density_of_states_microvolt_per_K": {"300 K": 519, "600 K": 283, "900 K": 202}, "undoped_seebeck_coefficient_by_axis_microvolt_per_K": {"best conducting": {"300 K": 228, "600 K": 139, "900 K": 112}, "second": {"300 K": -302, "600 K": -190, "900 K": -124}, "third": {"300 K": 267, "600 K": 94, "900 K": 38}}, "undoped_conductivity_over_relaxation_time_1e18_per_ohm_m_s": {"300 K": 0.0048, "600 K": 0.31, "900 K": 1.6}, "undoped_conductivity_over_relaxation_time_by_axis_1e18_per_ohm_m_s": {"best conducting": {"300 K": 0.0081, "600 K": 0.5, "900 K": 2.4}, "second": {"300 K": 0.0041, "600 K": 0.29, "900 K": 1.5}, "third": {"300 K": 0.0022, "600 K": 0.15, "900 K": 0.82}}, "undoped_carriers_of_each_sign_per_cm3": {"300 K": 3e+16, "600 K": 2.3e+18, "900 K": 1.3e+19}, "fermi_level_below_the_valence_band_top_eV": {"300 K": [-0.04, 0.04, 0.2, null], "600 K": [-0.08, -0.01, 0.19, null], "900 K": [-0.05, -0.02, 0.16, null]}, "conductivity_mass_in_electron_masses": {"300 K": [0.29, 0.3, 0.34, null], "600 K": [0.31, 0.32, 0.36, null], "900 K": [0.35, 0.35, 0.39, null]}, "seebeck_mass_in_electron_masses": {"300 K": [0.33, 0.35, 0.37, null], "600 K": [0.36, 0.36, 0.38, null], "900 K": [0.38, 0.38, 0.39, null]}, "highest_power_factor_over_relaxation_time_1e10_W_per_m_K2_s": {"300 K": 2.9, "600 K": 8.0, "900 K": 13}, "doping_at_that_power_factor_per_cm3": {"300 K": 2e+19, "600 K": 5e+19, "900 K": 1e+20}, "seebeck_coefficient_at_that_power_factor_microvolt_per_K": {"300 K": 122, "600 K": 134, "900 K": 122}, "gap_of_these_bands_eV": 0.32}, "ground_state": {"method": "r²SCAN+rVV10", "program": "dft", "energy_above_hull_meV_per_atom": 0, "magnetic_order": "none"}, "notes_on_the_results": {"notes": ["The bands are r²SCAN's, corrected by a fit to HSE06's own levels at 52 k-points. Near the edges the fit misses a point that is left out of it by about 6 meV, on average.", "The bands have a gap of 0.32 eV, against a gap of 0.10 eV in r²SCAN with spin–orbit coupling. HSE06 was made self-consistent on a thin k-mesh, which can widen a narrow gap by about 0.05 eV.", "Within 0.3 eV of their top, the valence bands have maxima at Γ (one valley).", "The undoped crystal's own electrons and holes change the coefficient by 10 μV/K or more up to 10¹⁹ per cm³ at 600 K and up to 10¹⁹ at 900 K, and the second set's often at heavier doping and lower temperature too. Those values hang on the gap, and on giving electrons and holes the same relaxation time.", "A null Seebeck coefficient at one doping is where the Fermi level would lie over 0.5 eV beyond the gap, which wasn't calculated.", "The remaining notes are on the crystal's structure and ground state.", "The crystal's relaxation began in space group P-1 with 6 atoms in the primitive cell, and ended within 0.03 Å of the higher symmetry of space group C2/m.", "In r²SCAN+rVV10, a gap as narrow as this crystal's is often half the real one, or less."]}, "run_times": {"this_property": ["r²SCAN single point, 2 runs (6 atoms): 14 s (72 k-points) and 26 s (300 k-points) on 4 vCPUs.", "r²SCAN single point with band energies (6 atoms, 160 k-points, bands at 470 k-points): 14 s on 16 vCPUs (AMD EPYC).", "r²SCAN single point with band energies, 2 runs (6 atoms, 160 k-points): 16 s (bands at 38 k-points) and 18 s (bands at 45 k-points) on 4 vCPUs (AMD EPYC).", "r²SCAN+SOC single point with band energies, 9 runs (6 atoms, 128 k-points): from 7 s (bands at 16 k-points) to 35 s (bands at 152 k-points) on 16 vCPUs, summing to 2.9 min.", "Gaussian-process model of a hybrid's correction to the bands, 3 runs: 1 to 2 s each on 4 vCPUs (AMD EPYC), summing to 4 s.", "HSE06+SOC single point with band energies, 2 runs (6 atoms, 30 k-points, light settings): 81 s (bands at 20 k-points) and 2.1 min (bands at 16 k-points) on 16 vCPUs (Intel Xeon).", "BoltzTraP2, band interpolation and Boltzmann transport (6 atoms, 6 bands, 690 irreducible k-points): 12 s on 4 vCPUs (AMD EPYC).", "BoltzTraP2, band interpolation and search for valleys (6 atoms, 6 bands, 690 irreducible k-points): 11 s on 4 vCPUs (AMD EPYC).", "Together these used 1.9 vCPU-hours."]}}